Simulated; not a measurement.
{"formula": "EuAuSb", "space_group": "P6_3/mmc", "property": "magnetic moments under pressure", "method": {"name": "r²SCAN+rVV10, from cells of slightly less and more volume with the shape and atoms relaxed, at 0 K", "program": "dft", "known_error": "In our tests of r²SCAN on three strongly magnetic metals, the net moment's fall with pressure was within 12% of the measured one in two of them, but three times too small in YFe₂, and in 29 crystals whose d ln m/d ln V was 1 or more, another meta-GGA found no magnetic order in half, and typically differed by a factor of two in the rest."}, "notes": ["The values leave out spin–orbit coupling.", "The remaining notes are on the crystal's structure and ground state.", "r²SCAN can make the volume of a compound of divalent Eu 5% too small."], "caution": "The crystal's structure or ground state is in some doubt; see the notes after the results.", "values": {"log_moment_slope_with_log_volume": 0.01, "hydrostatic_bulk_modulus_GPa": 53.4}, "structure": {"cell": {"a": 4.681, "c": 8.296}, "sites": [["Eu", "2a", 0, 0, 0], ["Au", "2c", "1/3", "2/3", 0.25], ["Sb", "2d", "1/3", "2/3", 0.75]], "relaxed_in": "r²SCAN+rVV10", "starting_structure": "a measured one from the Crystallography Open Database"}, "ground_state": {"method": "r²SCAN+rVV10", "program": "dft", "energy_above_hull_meV_per_atom": 0, "magnetic_order": "ferromagnetic"}, "notes_on_the_results": {"notes": ["With 2% less and more volume (steps of 0.02 in ln V), and the shape and atoms relaxed, in the same magnetic order, the pressure changes by +1.11 and −1.03 GPa, which is a bulk modulus of 53.4 GPa. Each 1% of volume changes a by 0.15% and c by 0.70%.", "The integral of the spin density's size, which is 2.38 μB per atom, changes by −0.02% when squeezed and by +0.03% when stretched, so d ln m/d ln V is 0.01. The net moment changes by +0.001 and −0.001 μB per formula unit.", "The remaining notes are on the crystal's structure and ground state.", "r²SCAN puts europium's filled 4f states too high, which often closes a gap, and then makes its magnetic order unreliable. In that functional the crystal's electrons nearly fill whole bands, so the real one may well be a semiconductor.", "Spin–orbit coupling takes the ground state's density of states at the Fermi level from 0.14 to 0.23 per eV per atom.", "r²SCAN+rVV10 can choose the wrong magnetic order in a metal."]}, "run_times": {"this_property": ["r²SCAN+rVV10 relaxation in a fixed cell, 5 runs (6 atoms, 726 k-points, spin-polarised, 1 step): 10 to 14 s each on 16 vCPUs (AMD EPYC), summing to 59 s."]}}